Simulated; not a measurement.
{"material": "Pd₂B on Si(111)", "family": "metallic compounds on silicon and germanium", "design": {"semiconductor": "Si", "face": "(111)", "contact": "Pd2B"}, "name": "Pd₂B on Si(111)", "semiconductor": "Si", "semiconductor_face": "(111)", "contact": "Pd2B", "contact_structure": "relaxed from COD 1511294", "contact_space_group": "Pnnm", "spin": "none, so any magnetic order is left out", "terminating_element": null, "segregated_element": null, "method": "Periodic cells of alternating semiconductor and contact, each with two interfaces and its own orientation of the contact, which takes the strain. The learned potential PET-MAD chose each cell's endings and arrangement. Our DFT code then relaxed all but the semiconductor's middle in r²SCAN (PAW, 480 eV). A barrier joins r²SCAN's Fermi level to the bulk's HSE06 band edges through the electrostatic potential in that middle, with spin–orbit coupling in the valence edge. It and the interface energy are means of the cell's two interfaces. The interface energy is against the bulk semiconductor and the strained contact, whose strain energy is the learned potential's, at the chemical potentials given, which are in the middle of any range that is left free, and against the pure element for any added atoms. That with no reservoir has each cell at the potentials that favour it least, of those that the two crystals allow. A relaxation has settled once its forces are under 0.12 eV/Å and the next step promises under 0.03 eV, or once they are under 0.35 eV/Å and two steps have gained under 0.03 eV.", "check_against_measurements": {"summary": "This method failed its comparison with measurements on such contacts. Against published barriers of 12 compound contacts on Si and Ge, half of them sputtered nitrides and most with one reading, it was 0.30 eV off (root mean square). The difference between two contacts was 0.36 eV off, which is worse than the 0.26 eV of predicting none, and had the right sign in only 7 of 18 pairs that differ by 0.2 eV or more. Three of the nitrides, including the worst miss, had an amorphous layer at the interface, which the calculation lacks, but it fails without them too. SiGe and interface energies are unchecked. So these values are this method's, and aren't known to be a real contact's.", "properties": {}}, "notes": ["every interface is clean and at 0 K; the search lets the outer 3 to 4 Å of each crystal mix, which for a reactive metal can take up most or all of the contact, as that may be only 11 Å thick", "the search is short and can miss the lowest arrangement, and the barriers have no image lowering or band bending", "the k-mesh is shifted to leave out the zone's centre, so states at a band's very edge aren't sampled; a negative barrier means that the Fermi level lies in the band, and its size is rough", "VASP supplied the band edges' small steps from the k-mesh to the true extrema, and the spin–orbit shift"], "caution": "Some of these results are doubtful; see the notes after them.", "electron_barrier_eV": 0.62, "hole_barrier_eV": 0.5, "hse06_band_gap_eV": 1.12, "interface_energy_J_per_m2": 0.12, "interface_energy_with_no_reservoir_J_per_m2": 0.4, "values_are": "means over the cells", "cells_without_a_result": 0, "barrier_standard_error_eV": 0.07, "barrier_standard_error_is": "from the 0.14 eV by which such a contact's cells usually scatter", "chemical_potentials_against_the_elements_eV": {"Si": 0.0, "Pd": -0.21, "B": -0.43}, "cells": [{"contact_face": "(010)", "contact_strains_percent": [5.9, 2.1], "area_angstrom2": 64.1, "formula": "B24Pd59Si70", "electron_barrier_eV": 0.63, "hole_barrier_eV": 0.48, "interface_energy_J_per_m2": 0.02, "depth_of_the_deepest_atom_whose_bonding_differs_from_the_bulks_angstrom": 3.9, "k_mesh": [4, 4, 1], "largest_force_eV_per_angstrom": 0.066, "relaxation_settled": true, "thickest_mixed_layer_angstrom": 2.3, "contact_atoms": 83, "contact_atoms_over_3.6_angstrom_from_the_semiconductors": 49, "structure_from_the_learned_potential": {"lattice_angstrom": [[0.0, 6.662, 0.0], [-9.616, -3.331, 0.0], [-1.347, -1.646, 38.537]], "species": ["B", "Pd", "Pd", "Pd", "Pd", "B", "B", "B", "Pd", "Si", "Pd", "Pd", "Pd", "Pd", "Pd", "Pd", "Pd", "Si", "Si", "Si", "Si", "Pd", "Pd", "Si", "Si", "Si", "Si", "Si", "Si", "Si", "Si", "Si", "Si", "Si", "Si", "Si", "Si", "Si", "Si", "Si", "Si", "Si", "Si", "Si", "Si", "Si", "Si", "Si", "Si", "Si", "Si", "Si", "Si", "Si", "Si", "Si", "Si", "Si", "Si", "Si", "Si", "Si", "Si", "Si", "Si", "Si", "Si", "Si", "Si", "Si", "Si", "Si", "Si", "Si", "Si", "Si", "Si", "Si", "Si", "Si", "Si", "Si", "Si", "Si", "Si", "Si", "Si", "Si", "Pd", "Pd", "Pd", "Pd", "Pd", "Pd", "Pd", "Pd", "Pd", "B", "B", "B", "B", "Pd", "Pd", "Pd", "Pd", "Pd", "Pd", "Pd", "Pd", "B", "B", "B", "B", "Pd", "Pd", "Pd", "Pd", "Pd", "Pd", "Pd", "Pd", "B", "B", "B", "B", "Pd", "Pd", "Pd", "Pd", "Pd", "Pd", "Pd", "Pd", "B", "B", "B", "B", "Pd", "Pd", "Pd", "Pd", "Pd", "Pd", "Pd", "Pd", "B", "B", "B", "B", "Pd", "Pd", "Pd", "Pd"], "cartesian_positions_angstrom": [[-7.485, 3.494, -15.385], [-4.005, 0.148, -14.141], [-4.196, 3.1, -14.022], [-8.943, 3.202, -13.945], [-8.894, 0.122, -13.801], [-3.273, 4.955, -13.509], [-2.79, 1.609, -13.048], [-7.784, 1.605, -12.858], [-1.83, 3.591, -12.792], [-7.467, -1.176, -12.304], [-4.979, -1.699, -12.164], [-5.756, 1.21, -12.037], [-2.209, -0.341, -12.111], [-0.202, 1.584, -11.728], [-7.571, 3.228, -11.541], [-8.39, 0.62, -10.891], [-3.204, 2.025, -11.036], [-0.208, 6.066, -10.626], [-4.297, -0.013, -10.561], [-5.336, 3.122, -10.565], [-1.069, 3.533, -10.529], [-3.182, 4.583, -9.985], [-6.528, -1.284, -10.003], [-7.767, 0.083, -8.433], [-0.057, 6.613, -8.305], [-3.899, -0.008, -8.227], [-1.883, 3.324, -8.224], [-5.779, 3.312, -8.239], [-7.752, -2.183, -7.566], [-1.942, 1.088, -7.487], [-5.854, 1.088, -7.459], [-3.864, 4.422, -7.444], [-9.612, 1.119, -7.418], [-7.693, -2.221, -5.104], [-3.846, 4.442, -5.104], [-5.77, 1.11, -5.104], [0.0, 4.442, -5.104], [-1.923, 1.11, -5.104], [-5.77, -1.11, -4.318], [-1.923, 5.552, -4.318], [-3.846, 2.221, -4.318], [-7.693, 2.221, -4.318], [0.0, 2.221, -4.318], [-5.77, -1.11, -1.963], [-1.923, 5.552, -1.963], [-3.846, 2.221, -1.963], [-7.693, 2.221, -1.963], [0.0, 2.221, -1.963], [-3.846, 0.0, -1.178], [0.0, 6.662, -1.178], [-1.923, 3.331, -1.178], [-5.77, 3.331, -1.178], [-7.693, 0.0, -1.178], [-3.846, 0.0, 1.178], [0.0, 6.662, 1.178], [-1.923, 3.331, 1.178], [-5.77, 3.331, 1.178], [-7.693, 0.0, 1.178], [-1.923, 1.11, 1.963], [-7.693, -2.221, 1.963], [0.0, 4.442, 1.963], [-3.846, 4.442, 1.963], [-5.77, 1.11, 1.963], [-1.923, 1.11, 4.318], [-7.693, -2.221, 4.318], [0.0, 4.442, 4.318], [-3.846, 4.442, 4.318], [-5.77, 1.11, 4.318], [0.0, 2.221, 5.104], [-5.77, -1.11, 5.104], [-7.693, 2.221, 5.104], [-1.923, 5.552, 5.104], [-3.846, 2.221, 5.104], [-0.027, 2.199, 7.451], [-3.819, 2.233, 7.448], [-5.824, -1.11, 7.454], [-7.694, 2.226, 7.459], [-1.92, 5.548, 7.509], [-5.738, 3.33, 8.222], [-3.903, 0.007, 8.2], [-7.762, 0.004, 8.241], [-9.591, 3.335, 8.302], [-1.904, 3.32, 8.316], [-5.264, 3.363, 10.52], [-4.1, 0.013, 10.524], [-8.152, 0.02, 10.567], [-9.181, 3.354, 10.659], [-1.829, 3.288, 10.713], [-7.14, 1.996, 11.265], [-7.162, -1.973, 11.245], [-3.599, 4.703, 11.623], [-1.841, 0.042, 11.605], [-3.671, 1.971, 11.679], [-0.168, 4.693, 11.905], [-0.137, 2.009, 11.949], [-5.657, -0.002, 12.428], [-5.533, 3.384, 13.158], [-1.988, 5.116, 13.065], [-1.988, 1.644, 13.054], [-6.817, 1.681, 13.309], [-6.861, -1.622, 13.31], [-8.177, 3.356, 13.807], [-8.033, 0.043, 13.893], [-3.148, 0.042, 13.993], [-2.844, 3.376, 14.013], [-5.678, -1.428, 15.08], [-0.796, 1.655, 14.803], [-5.671, 1.51, 15.07], [-0.794, 5.087, 14.801], [-4.574, 3.376, 15.32], [-9.236, 3.372, 15.604], [-4.287, 0.04, 15.793], [-9.35, 0.039, 15.537], [-3.252, 4.954, 16.336], [-8.151, -1.61, 16.349], [-3.256, 1.794, 16.339], [-8.152, 1.692, 16.353], [-5.626, 3.372, 17.254], [-0.851, 0.047, 17.317], [-5.593, 0.046, 17.47], [-0.872, 3.37, 17.301], [-6.788, -1.637, 17.993], [-2.031, 1.717, 18.029], [-6.809, 1.722, 18.003], [-2.024, 5.03, 18.026], [-3.168, 3.374, 18.838], [-7.972, 3.38, 18.712], [-3.153, 0.04, 18.763], [-8.0, 0.034, 18.722], [-5.59, -1.695, 19.763], [-0.824, 1.701, 19.758], [-5.564, 1.784, 19.729], [-0.815, 5.038, 19.737], [-4.344, 3.366, 20.606], [-9.257, 3.389, 20.368], [-4.502, 0.052, 20.396], [-9.251, 0.019, 20.382], [-3.272, 5.119, 21.22], [-8.072, -1.634, 21.156], [-3.242, 1.625, 21.252], [-8.11, 1.714, 21.137], [-5.788, 3.302, 22.185], [-0.646, 0.024, 22.256], [-5.804, 0.111, 22.051], [-0.731, 3.354, 22.189], [-6.781, -1.594, 22.819], [-1.933, 1.711, 22.969], [-7.01, 1.714, 23.031], [-1.949, 5.028, 22.858], [-3.184, 3.413, 23.441], [-7.88, 3.601, 23.981], [-2.998, -0.004, 23.699], [-7.992, -0.088, 23.825]]}, "structure_relaxed_in_r2scan": {"lattice_angstrom": [[0.0, 6.662, 0.0], [-9.616, -3.331, 0.0], [-1.333, -1.63, 38.521]], "species": ["B", "Pd", "Pd", "Pd", "Pd", "B", "B", "B", "Pd", "Si", "Pd", "Pd", "Pd", "Pd", "Pd", "Pd", "Pd", "Si", "Si", "Si", "Si", "Pd", "Pd", "Si", "Si", "Si", "Si", "Si", "Si", "Si", "Si", "Si", "Si", "Si", "Si", "Si", "Si", "Si", "Si", "Si", "Si", "Si", "Si", "Si", "Si", "Si", "Si", "Si", "Si", "Si", "Si", "Si", "Si", "Si", "Si", "Si", "Si", "Si", "Si", "Si", "Si", "Si", "Si", "Si", "Si", "Si", "Si", "Si", "Si", "Si", "Si", "Si", "Si", "Si", "Si", "Si", "Si", "Si", "Si", "Si", "Si", "Si", "Si", "Si", "Si", "Si", "Si", "Si", "Pd", "Pd", "Pd", "Pd", "Pd", "Pd", "Pd", "Pd", "Pd", "B", "B", "B", "B", "Pd", "Pd", "Pd", "Pd", "Pd", "Pd", "Pd", "Pd", "B", "B", "B", "B", "Pd", "Pd", "Pd", "Pd", "Pd", "Pd", "Pd", "Pd", "B", "B", "B", "B", "Pd", "Pd", "Pd", "Pd", "Pd", "Pd", "Pd", "Pd", "B", "B", "B", "B", "Pd", "Pd", "Pd", "Pd", "Pd", "Pd", "Pd", "Pd", "B", "B", "B", "B", "Pd", "Pd", "Pd", "Pd"], "cartesian_positions_angstrom": [[-7.56, 3.434, -15.403], [-4.019, 0.138, -14.14], [-4.169, 3.145, -14.042], [-8.945, 3.196, -13.902], [-8.905, 0.115, -13.791], [-3.24, 4.98, -13.463], [-2.821, 1.632, -13.021], [-7.779, 1.592, -12.831], [-1.838, 3.611, -12.723], [-7.475, -1.163, -12.288], [-4.987, -1.684, -12.161], [-5.731, 1.236, -12.044], [-2.201, -0.298, -12.112], [-0.179, 1.605, -11.679], [-7.568, 3.23, -11.509], [-8.332, 0.612, -10.843], [-3.202, 2.047, -10.977], [-0.231, 6.077, -10.632], [-4.276, 0.003, -10.584], [-5.318, 3.12, -10.554], [-1.001, 3.562, -10.505], [-3.091, 4.644, -9.98], [-6.511, -1.324, -9.971], [-7.784, 0.071, -8.413], [-0.064, 6.622, -8.305], [-3.904, -0.028, -8.224], [-1.885, 3.32, -8.21], [-5.796, 3.295, -8.223], [-7.762, -2.194, -7.551], [-1.951, 1.082, -7.488], [-5.866, 1.067, -7.463], [-3.873, 4.398, -7.446], [-9.616, 1.123, -7.413], [-7.693, -2.221, -5.104], [-3.846, 4.442, -5.104], [-5.77, 1.11, -5.104], [0.0, 4.442, -5.104], [-1.923, 1.11, -5.104], [-5.77, -1.11, -4.318], [-1.923, 5.552, -4.318], [-3.846, 2.221, -4.318], [-7.693, 2.221, -4.318], [0.0, 2.221, -4.318], [-5.77, -1.11, -1.963], [-1.923, 5.552, -1.963], [-3.846, 2.221, -1.963], [-7.693, 2.221, -1.963], [0.0, 2.221, -1.963], [-3.846, 0.0, -1.178], [0.0, 6.662, -1.178], [-1.923, 3.331, -1.178], [-5.77, 3.331, -1.178], [-7.693, 0.0, -1.178], [-3.846, 0.0, 1.178], [0.0, 6.662, 1.178], [-1.923, 3.331, 1.178], [-5.77, 3.331, 1.178], [-7.693, 0.0, 1.178], [-1.923, 1.11, 1.963], [-7.693, -2.221, 1.963], [0.0, 4.442, 1.963], [-3.846, 4.442, 1.963], [-5.77, 1.11, 1.963], [-1.923, 1.11, 4.318], [-7.693, -2.221, 4.318], [0.0, 4.442, 4.318], [-3.846, 4.442, 4.318], [-5.77, 1.11, 4.318], [0.0, 2.221, 5.104], [-5.77, -1.11, 5.104], [-7.693, 2.221, 5.104], [-1.923, 5.552, 5.104], [-3.846, 2.221, 5.104], [-0.028, 2.207, 7.455], [-3.806, 2.238, 7.459], [-5.819, -1.106, 7.466], [-7.69, 2.224, 7.463], [-1.907, 5.541, 7.521], [-5.738, 3.328, 8.224], [-3.889, 0.005, 8.192], [-7.759, 0.006, 8.252], [-9.576, 3.34, 8.308], [-1.897, 3.316, 8.353], [-5.224, 3.366, 10.525], [-4.096, 0.014, 10.506], [-8.225, 0.022, 10.573], [-9.147, 3.357, 10.649], [-1.805, 3.292, 10.759], [-7.11, 1.979, 11.194], [-7.131, -1.951, 11.165], [-3.613, 4.722, 11.634], [-1.838, 0.032, 11.569], [-3.674, 1.954, 11.682], [-0.122, 4.722, 11.918], [-0.111, 1.987, 11.958], [-5.642, -0.003, 12.412], [-5.565, 3.377, 13.099], [-1.961, 5.046, 13.002], [-1.979, 1.659, 13.001], [-6.818, 1.674, 13.256], [-6.854, -1.627, 13.254], [-8.202, 3.353, 13.774], [-8.015, 0.036, 13.882], [-3.15, 0.017, 13.958], [-2.884, 3.354, 14.04], [-5.681, -1.454, 15.049], [-0.794, 1.66, 14.776], [-5.658, 1.52, 15.029], [-0.795, 5.058, 14.788], [-4.57, 3.366, 15.332], [-9.26, 3.361, 15.558], [-4.319, 0.027, 15.74], [-9.32, 0.029, 15.516], [-3.263, 4.969, 16.33], [-8.147, -1.63, 16.333], [-3.268, 1.755, 16.334], [-8.124, 1.696, 16.317], [-5.65, 3.368, 17.236], [-0.856, 0.047, 17.282], [-5.612, 0.043, 17.434], [-0.907, 3.364, 17.241], [-6.8, -1.64, 17.993], [-2.036, 1.713, 18.006], [-6.817, 1.721, 18.001], [-2.019, 5.032, 17.996], [-3.178, 3.381, 18.815], [-7.975, 3.375, 18.714], [-3.158, 0.038, 18.767], [-8.028, 0.041, 18.69], [-5.597, -1.666, 19.748], [-0.823, 1.715, 19.722], [-5.56, 1.756, 19.712], [-0.813, 5.044, 19.706], [-4.39, 3.367, 20.556], [-9.27, 3.407, 20.352], [-4.464, 0.057, 20.425], [-9.241, 0.024, 20.372], [-3.277, 5.096, 21.217], [-8.087, -1.628, 21.155], [-3.244, 1.66, 21.238], [-8.114, 1.732, 21.153], [-5.789, 3.312, 22.154], [-0.683, 0.015, 22.222], [-5.797, 0.085, 22.06], [-0.74, 3.385, 22.163], [-6.811, -1.61, 22.841], [-1.911, 1.711, 22.943], [-6.964, 1.682, 23.012], [-1.978, 5.037, 22.899], [-3.175, 3.399, 23.458], [-7.887, 3.518, 23.969], [-2.978, 0.028, 23.73], [-7.99, -0.071, 23.816]]}}, {"contact_face": "(100)", "contact_strains_percent": [5.9, -6.4], "area_angstrom2": 64.1, "formula": "B24Pd60Si75", "electron_barrier_eV": 0.57, "hole_barrier_eV": 0.55, "interface_energy_J_per_m2": 0.09, "rough_electron_barriers_at_the_semiconductors_upper_and_lower_faces_from_the_field_in_its_middle_eV": [0.49, 0.65], "depth_of_the_deepest_atom_whose_bonding_differs_from_the_bulks_angstrom": 3.9, "k_mesh": [4, 4, 1], "largest_force_eV_per_angstrom": 0.078, "relaxation_settled": true, "thickest_mixed_layer_angstrom": 0.7, "contact_atoms": 84, "contact_atoms_over_3.6_angstrom_from_the_semiconductors": 58, "structure_from_the_learned_potential": {"lattice_angstrom": [[0.0, 6.662, 0.0], [-9.616, -3.331, 0.0], [-3.111, -0.615, 40.374]], "species": ["Pd", "Pd", "Pd", "Pd", "Pd", "Pd", "Pd", "Pd", "B", "B", "B", "B", "Pd", "Pd", "Pd", "Pd", "Pd", "Pd", "Pd", "Pd", "Si", "Si", "Si", "Si", "Pd", "Si", "Pd", "Si", "Si", "Si", "Si", "Si", "Si", "Si", "Si", "Si", "Si", "Si", "Si", "Si", "Si", "Si", "Si", "Si", "Si", "Si", "Si", "Si", "Si", "Si", "Si", "Si", "Si", "Si", "Si", "Si", "Si", "Si", "Si", "Si", "Si", "Si", "Si", "Si", "Si", "Si", "Si", "Si", "Si", "Si", "Si", "Si", "Si", "Si", "Si", "Si", "Si", "Si", "Si", "Si", "Si", "Si", "Si", "Si", "Si", "Si", "Si", "Si", "Si", "Si", "Si", "Si", "Pd", "Pd", "Si", "Si", "Si", "Si", "Si", "Pd", "Pd", "Pd", "Pd", "Pd", "Pd", "Pd", "Pd", "B", "B", "B", "B", "Pd", "Pd", "Pd", "Pd", "Pd", "Pd", "Pd", "Pd", "B", "B", "B", "B", "Pd", "Pd", "Pd", "Pd", "Pd", "Pd", "Pd", "Pd", "B", "B", "B", "B", "Pd", "Pd", "Pd", "Pd", "Pd", "Pd", "Pd", "Pd", "B", "B", "B", "B", "Pd", "Pd", "Pd", "Pd", "Pd", "Pd", "Pd", "Pd", "B", "B", "B", "B"], "cartesian_positions_angstrom": [[-3.283, 0.681, -16.162], [-8.051, -2.599, -16.155], [-3.252, 4.044, -16.169], [-8.044, 0.676, -16.124], [-0.847, 5.694, -16.088], [-5.666, 2.378, -16.049], [-0.888, 2.398, -16.066], [-5.659, -0.985, -16.032], [-0.166, 0.719, -14.964], [-5.005, 0.694, -14.878], [-4.835, 4.031, -14.835], [-0.135, 4.065, -14.832], [-8.813, 2.429, -13.915], [-4.056, 2.286, -13.834], [-8.984, -0.994, -13.811], [-4.15, -0.917, -13.712], [-1.856, 4.086, -13.694], [-1.767, 0.664, -13.642], [-6.41, 3.963, -13.586], [-6.576, 0.591, -13.537], [-7.457, 2.209, -11.848], [-0.697, 1.773, -11.819], [-2.04, 5.672, -11.793], [-5.718, -1.018, -11.711], [-9.557, 0.891, -11.653], [-3.91, 2.279, -11.483], [-7.98, -2.085, -11.397], [-3.875, 0.041, -10.666], [-5.782, 3.431, -10.63], [-2.021, 3.348, -10.63], [-7.501, 0.168, -10.572], [-0.07, 6.445, -10.551], [-3.849, -0.014, -8.285], [-1.923, 3.326, -8.262], [-5.776, 3.344, -8.258], [-7.655, 0.031, -8.225], [-0.014, 6.635, -8.217], [-1.939, 1.102, -7.473], [-7.697, -2.213, -7.475], [-3.845, 4.441, -7.466], [-5.738, 1.126, -7.452], [-9.613, 1.09, -7.452], [-7.693, -2.221, -5.104], [-3.846, 4.442, -5.104], [-5.77, 1.11, -5.104], [0.0, 4.442, -5.104], [-1.923, 1.11, -5.104], [-5.77, -1.11, -4.318], [-1.923, 5.552, -4.318], [-3.846, 2.221, -4.318], [-7.693, 2.221, -4.318], [0.0, 2.221, -4.318], [-5.77, -1.11, -1.963], [-1.923, 5.552, -1.963], [-3.846, 2.221, -1.963], [-7.693, 2.221, -1.963], [0.0, 2.221, -1.963], [-3.846, 0.0, -1.178], [0.0, 6.662, -1.178], [-1.923, 3.331, -1.178], [-5.77, 3.331, -1.178], [-7.693, 0.0, -1.178], [-3.846, 0.0, 1.178], [0.0, 6.662, 1.178], [-1.923, 3.331, 1.178], [-5.77, 3.331, 1.178], [-7.693, 0.0, 1.178], [-1.923, 1.11, 1.963], [-7.693, -2.221, 1.963], [0.0, 4.442, 1.963], [-3.846, 4.442, 1.963], [-5.77, 1.11, 1.963], [-1.923, 1.11, 4.318], [-7.693, -2.221, 4.318], [0.0, 4.442, 4.318], [-3.846, 4.442, 4.318], [-5.77, 1.11, 4.318], [0.0, 2.221, 5.104], [-5.77, -1.11, 5.104], [-7.693, 2.221, 5.104], [-1.923, 5.552, 5.104], [-3.846, 2.221, 5.104], [-7.681, 2.22, 7.411], [-3.846, 2.24, 7.466], [-5.783, -1.058, 7.496], [-1.944, 5.536, 7.485], [-0.032, 2.267, 7.501], [-5.782, 3.352, 8.161], [-9.588, -3.324, 8.192], [-7.722, 0.04, 8.289], [-3.83, 0.04, 8.288], [-1.98, 3.327, 8.417], [-1.018, 5.292, 10.069], [-0.943, 1.55, 10.104], [-8.595, 3.365, 10.452], [-6.268, 3.391, 10.417], [-3.01, 0.114, 10.524], [-7.969, 0.077, 10.639], [-2.464, 3.394, 10.854], [-7.296, 1.848, 12.013], [-7.285, -1.699, 12.002], [-5.095, 0.093, 11.957], [-0.242, 3.432, 12.192], [-4.723, 3.407, 12.15], [-2.689, 5.259, 12.348], [-2.685, 1.568, 12.381], [-0.134, 0.084, 12.489], [-5.532, -1.55, 13.255], [-5.543, 1.72, 13.276], [-0.914, 1.762, 13.508], [-0.935, 5.087, 13.52], [-6.391, 3.419, 14.391], [-6.344, 0.079, 14.424], [-8.742, 1.706, 14.593], [-8.738, -1.537, 14.592], [-1.625, 3.417, 14.593], [-4.053, 5.06, 14.765], [-4.066, 1.772, 14.782], [-1.591, 0.092, 14.738], [-8.041, 3.417, 15.72], [-3.311, 0.087, 15.891], [-7.987, 0.087, 15.799], [-3.259, 3.418, 15.925], [-2.547, 5.093, 17.05], [-7.343, -1.596, 16.946], [-2.546, 1.744, 17.054], [-7.339, 1.77, 16.943], [-0.071, 0.085, 17.076], [-5.027, 0.084, 17.059], [-0.108, 3.42, 17.033], [-4.998, 3.419, 17.071], [-0.809, 5.083, 18.22], [-5.69, -1.58, 18.261], [-0.803, 1.753, 18.216], [-5.689, 1.753, 18.26], [-1.538, 0.086, 19.398], [-6.359, 0.084, 19.44], [-1.533, 3.415, 19.39], [-6.366, 3.416, 19.432], [-8.735, 1.747, 19.459], [-3.966, 5.079, 19.484], [-8.735, -1.581, 19.463], [-3.968, 1.749, 19.486], [-8.064, 3.415, 20.661], [-3.234, 0.087, 20.644], [-8.068, 0.085, 20.658], [-3.231, 3.415, 20.641], [-2.539, 5.081, 21.822], [-7.377, -1.579, 21.845], [-2.53, 1.754, 21.824], [-7.367, 1.748, 21.837], [-0.148, 0.074, 21.874], [-4.936, 0.093, 21.886], [-0.152, 3.434, 21.883], [-4.945, 3.411, 21.869], [-0.86, 5.084, 23.092], [-5.638, -1.576, 23.027], [-0.807, 1.759, 23.047], [-5.664, 1.745, 23.06]]}, "structure_relaxed_in_r2scan": {"lattice_angstrom": [[0.0, 6.662, 0.0], [-9.616, -3.331, 0.0], [-3.099, -0.644, 40.362]], "species": ["Pd", "Pd", "Pd", "Pd", "Pd", "Pd", "Pd", "Pd", "B", "B", "B", "B", "Pd", "Pd", "Pd", "Pd", "Pd", "Pd", "Pd", "Pd", "Si", "Si", "Si", "Si", "Pd", "Si", "Pd", "Si", "Si", "Si", "Si", "Si", "Si", "Si", "Si", "Si", "Si", "Si", "Si", "Si", "Si", "Si", "Si", "Si", "Si", "Si", "Si", "Si", "Si", "Si", "Si", "Si", "Si", "Si", "Si", "Si", "Si", "Si", "Si", "Si", "Si", "Si", "Si", "Si", "Si", "Si", "Si", "Si", "Si", "Si", "Si", "Si", "Si", "Si", "Si", "Si", "Si", "Si", "Si", "Si", "Si", "Si", "Si", "Si", "Si", "Si", "Si", "Si", "Si", "Si", "Si", "Si", "Pd", "Pd", "Si", "Si", "Si", "Si", "Si", "Pd", "Pd", "Pd", "Pd", "Pd", "Pd", "Pd", "Pd", "B", "B", "B", "B", "Pd", "Pd", "Pd", "Pd", "Pd", "Pd", "Pd", "Pd", "B", "B", "B", "B", "Pd", "Pd", "Pd", "Pd", "Pd", "Pd", "Pd", "Pd", "B", "B", "B", "B", "Pd", "Pd", "Pd", "Pd", "Pd", "Pd", "Pd", "Pd", "B", "B", "B", "B", "Pd", "Pd", "Pd", "Pd", "Pd", "Pd", "Pd", "Pd", "B", "B", "B", "B"], "cartesian_positions_angstrom": [[-3.327, 0.727, -16.173], [-8.079, -2.579, -16.154], [-3.278, 4.053, -16.166], [-8.091, 0.708, -16.145], [-0.872, 5.71, -16.075], [-5.703, 2.395, -16.042], [-0.902, 2.393, -16.064], [-5.671, -0.962, -16.052], [-0.168, 0.706, -14.935], [-5.032, 0.713, -14.872], [-4.887, 4.048, -14.863], [-0.166, 4.082, -14.846], [-8.76, 2.411, -13.935], [-4.066, 2.318, -13.851], [-9.012, -0.979, -13.825], [-4.182, -0.93, -13.724], [-1.864, 4.085, -13.655], [-1.82, 0.62, -13.651], [-6.439, 4.014, -13.576], [-6.605, 0.52, -13.552], [-7.443, 2.237, -11.872], [-0.737, 1.743, -11.86], [-2.04, 5.644, -11.772], [-5.663, -1.082, -11.703], [-9.491, 0.842, -11.644], [-3.904, 2.223, -11.502], [-8.004, -2.034, -11.41], [-3.864, 0.024, -10.621], [-5.738, 3.446, -10.608], [-2.038, 3.356, -10.642], [-7.389, 0.191, -10.569], [-0.057, 6.425, -10.546], [-3.848, -0.023, -8.257], [-1.916, 3.325, -8.276], [-5.769, 3.34, -8.25], [-7.643, 0.032, -8.23], [-0.004, 6.632, -8.216], [-1.93, 1.1, -7.473], [-7.688, -2.216, -7.475], [-3.835, 4.429, -7.459], [-5.733, 1.125, -7.444], [-9.606, 1.086, -7.455], [-7.693, -2.221, -5.104], [-3.846, 4.442, -5.104], [-5.77, 1.11, -5.104], [0.0, 4.442, -5.104], [-1.923, 1.11, -5.104], [-5.77, -1.11, -4.318], [-1.923, 5.552, -4.318], [-3.846, 2.221, -4.318], [-7.693, 2.221, -4.318], [0.0, 2.221, -4.318], [-5.77, -1.11, -1.963], [-1.923, 5.552, -1.963], [-3.846, 2.221, -1.963], [-7.693, 2.221, -1.963], [0.0, 2.221, -1.963], [-3.846, 0.0, -1.178], [0.0, 6.662, -1.178], [-1.923, 3.331, -1.178], [-5.77, 3.331, -1.178], [-7.693, 0.0, -1.178], [-3.846, 0.0, 1.178], [0.0, 6.662, 1.178], [-1.923, 3.331, 1.178], [-5.77, 3.331, 1.178], [-7.693, 0.0, 1.178], [-1.923, 1.11, 1.963], [-7.693, -2.221, 1.963], [0.0, 4.442, 1.963], [-3.846, 4.442, 1.963], [-5.77, 1.11, 1.963], [-1.923, 1.11, 4.318], [-7.693, -2.221, 4.318], [0.0, 4.442, 4.318], [-3.846, 4.442, 4.318], [-5.77, 1.11, 4.318], [0.0, 2.221, 5.104], [-5.77, -1.11, 5.104], [-7.693, 2.221, 5.104], [-1.923, 5.552, 5.104], [-3.846, 2.221, 5.104], [-7.676, 2.23, 7.41], [-3.833, 2.234, 7.461], [-5.768, -1.056, 7.491], [-1.929, 5.547, 7.482], [-0.031, 2.264, 7.492], [-5.767, 3.346, 8.152], [-9.577, -3.319, 8.197], [-7.717, 0.038, 8.256], [-3.813, 0.034, 8.3], [-1.975, 3.332, 8.406], [-0.956, 5.291, 10.085], [-0.899, 1.566, 10.127], [-8.568, 3.387, 10.457], [-6.235, 3.374, 10.407], [-3.003, 0.114, 10.557], [-7.978, 0.086, 10.587], [-2.479, 3.394, 10.825], [-7.318, 1.838, 11.967], [-7.295, -1.679, 11.94], [-5.08, 0.099, 12.015], [-0.226, 3.432, 12.198], [-4.744, 3.409, 12.171], [-2.673, 5.218, 12.343], [-2.676, 1.614, 12.386], [-0.151, 0.081, 12.48], [-5.592, -1.557, 13.265], [-5.594, 1.727, 13.29], [-0.907, 1.756, 13.513], [-0.93, 5.085, 13.525], [-6.433, 3.427, 14.365], [-6.399, 0.081, 14.429], [-8.786, 1.736, 14.645], [-8.781, -1.564, 14.647], [-1.637, 3.417, 14.595], [-4.088, 5.086, 14.762], [-4.116, 1.763, 14.796], [-1.597, 0.095, 14.749], [-8.015, 3.415, 15.773], [-3.314, 0.088, 15.898], [-8.017, 0.083, 15.795], [-3.288, 3.424, 15.884], [-2.529, 5.078, 17.017], [-7.321, -1.582, 16.953], [-2.527, 1.758, 17.024], [-7.3, 1.748, 16.93], [-0.046, 0.08, 17.109], [-4.974, 0.083, 17.119], [-0.101, 3.42, 17.057], [-4.963, 3.424, 17.118], [-0.821, 5.081, 18.227], [-5.685, -1.572, 18.276], [-0.815, 1.756, 18.218], [-5.681, 1.756, 18.27], [-1.562, 0.093, 19.384], [-6.362, 0.094, 19.458], [-1.549, 3.418, 19.4], [-6.384, 3.422, 19.436], [-8.753, 1.75, 19.464], [-3.961, 5.083, 19.48], [-8.762, -1.568, 19.47], [-3.972, 1.754, 19.489], [-8.083, 3.42, 20.651], [-3.235, 0.087, 20.646], [-8.062, 0.083, 20.661], [-3.238, 3.412, 20.646], [-2.53, 5.07, 21.812], [-7.355, -1.591, 21.819], [-2.531, 1.752, 21.82], [-7.364, 1.753, 21.827], [-0.155, 0.076, 21.869], [-4.916, 0.076, 21.905], [-0.134, 3.417, 21.888], [-4.932, 3.414, 21.879], [-0.86, 5.079, 23.072], [-5.662, -1.579, 23.058], [-0.833, 1.757, 23.062], [-5.656, 1.744, 23.041]]}}, {"contact_face": "(010)", "contact_strains_percent": [2.5, -3.6], "area_angstrom2": 102.5, "formula": "B28Pd73Si118", "electron_barrier_eV": 0.62, "hole_barrier_eV": 0.5, "interface_energy_J_per_m2": 0.23, "rough_electron_barriers_at_the_semiconductors_upper_and_lower_faces_from_the_field_in_its_middle_eV": [0.67, 0.56], "depth_of_the_deepest_atom_whose_bonding_differs_from_the_bulks_angstrom": 3.9, "k_mesh": [4, 4, 1], "largest_force_eV_per_angstrom": 0.116, "relaxation_settled": true, "thickest_mixed_layer_angstrom": 1.8, "contact_atoms": 101, "contact_atoms_over_3.6_angstrom_from_the_semiconductors": 55, "structure_from_the_learned_potential": {"lattice_angstrom": [[-1.923, 9.993, 0.0], [-9.616, -3.331, 0.0], [-2.767, -3.28, 35.611]], "species": ["Pd", "Pd", "Pd", "Pd", "Pd", "Pd", "Pd", "B", "B", "B", "B", "B", "B", "B", "Pd", "Pd", "Pd", "Pd", "Pd", "Pd", "Pd", "Pd", "Pd", "Pd", "Pd", "Pd", "Pd", "Pd", "Si", "Si", "Si", "Pd", "Si", "Si", "Si", "Si", "Si", "Si", "Si", "Si", "Si", "Si", "Si", "Pd", "Si", "Si", "Si", "Si", "Si", "Si", "Si", "Si", "Si", "Si", "Si", "Si", "Si", "Si", "Si", "Si", "Si", "Si", "Si", "Si", "Si", "Si", "Si", "Si", "Si", "Si", "Si", "Si", "Si", "Si", "Si", "Si", "Si", "Si", "Si", "Si", "Si", "Si", "Si", "Si", "Si", "Si", "Si", "Si", "Si", "Si", "Si", "Si", "Si", "Si", "Si", "Si", "Si", "Si", "Si", "Si", "Si", "Si", "Si", "Si", "Si", "Si", "Si", "Si", "Si", "Si", "Si", "Si", "Si", "Si", "Si", "Si", "Si", "Si", "Si", "Si", "Si", "Si", "Si", "Si", "Si", "Si", "Si", "Si", "Si", "Si", "Si", "Si", "Si", "Si", "Si", "Si", "Si", "Si", "Si", "Si", "Pd", "Si", "Si", "Si", "Si", "Pd", "Si", "Pd", "Si", "Pd", "Pd", "Pd", "Pd", "Pd", "Si", "Si", "Pd", "Pd", "Pd", "Pd", "Pd", "Pd", "Pd", "B", "B", "B", "B", "B", "B", "B", "Pd", "Pd", "Pd", "Pd", "Pd", "Pd", "Pd", "Pd", "Pd", "Pd", "Pd", "Pd", "Pd", "Pd", "B", "B", "B", "B", "B", "B", "B", "Pd", "Pd", "Pd", "Pd", "Pd", "Pd", "Pd", "Pd", "Pd", "Pd", "Pd", "Pd", "Pd", "Pd", "B", "B", "B", "B", "B", "B", "B", "Pd", "Pd", "Pd", "Pd", "Pd", "Pd", "Pd"], "cartesian_positions_angstrom": [[-4.836, 6.908, -15.336], [-0.843, 2.196, -15.312], [-2.789, 4.62, -15.29], [-4.726, -0.656, -15.252], [-6.68, 1.751, -15.216], [-10.432, 6.486, -15.2], [-8.61, 4.111, -15.139], [-2.783, 2.627, -14.644], [-0.886, 0.262, -14.638], [-4.752, 4.979, -14.552], [-6.648, -0.22, -14.477], [-6.687, 7.414, -14.419], [-8.524, 2.2, -14.336], [-10.478, 4.635, -14.185], [-2.96, 8.336, -13.975], [-8.569, 0.22, -13.712], [-4.593, 3.044, -13.737], [-6.613, 5.471, -13.681], [-2.741, 0.728, -13.704], [-10.388, 2.649, -13.548], [-6.608, -2.086, -13.537], [-1.829, 3.388, -12.88], [-5.671, 0.62, -12.791], [-3.832, 5.732, -12.795], [-9.525, -2.735, -12.682], [-5.75, 8.099, -12.571], [-9.147, 5.111, -12.42], [-7.757, 2.42, -11.963], [-1.879, -0.632, -11.655], [-9.51, -0.644, -11.614], [-4.047, 2.284, -11.48], [-2.036, 7.726, -11.55], [-6.062, 5.597, -11.376], [-1.896, 5.324, -11.345], [-5.965, -1.212, -11.286], [-9.571, 3.275, -10.699], [-7.642, 0.391, -10.69], [-3.936, 0.026, -10.678], [-5.99, 3.344, -10.643], [-4.11, 6.874, -10.641], [-10.461, 6.212, -10.574], [-8.066, 6.613, -10.484], [-2.106, 3.174, -10.44], [-0.769, 1.061, -10.086], [-9.59, 3.32, -8.313], [-7.675, 0.076, -8.308], [-3.859, -0.006, -8.287], [-3.87, 6.681, -8.288], [-5.813, 3.33, -8.277], [-11.362, 6.584, -8.204], [-7.697, 6.654, -8.17], [-1.935, 3.318, -8.131], [-1.879, 1.046, -7.525], [-1.901, 7.71, -7.473], [-3.897, 4.454, -7.472], [-9.598, 1.124, -7.468], [-5.758, 1.129, -7.458], [-5.769, 7.78, -7.463], [-7.709, 4.427, -7.441], [-7.641, -2.151, -7.435], [-7.693, -2.221, -5.104], [-9.616, 1.11, -5.104], [-5.77, 7.773, -5.104], [-5.77, 1.11, -5.104], [-7.693, 4.442, -5.104], [-1.923, 7.773, -5.104], [-1.923, 1.11, -5.104], [-3.846, 4.442, -5.104], [-5.77, -1.11, -4.318], [-7.693, 2.221, -4.318], [-3.846, 8.883, -4.318], [-3.846, 2.221, -4.318], [-5.77, 5.552, -4.318], [-9.616, 5.552, -4.318], [-9.616, -1.11, -4.318], [-1.923, 5.552, -4.318], [-5.77, -1.11, -1.963], [-7.693, 2.221, -1.963], [-3.846, 8.883, -1.963], [-3.846, 2.221, -1.963], [-5.77, 5.552, -1.963], [-9.616, 5.552, -1.963], [-9.616, -1.11, -1.963], [-1.923, 5.552, -1.963], [-3.846, 0.0, -1.178], [-5.77, 3.331, -1.178], [-1.923, 9.993, -1.178], [-1.923, 3.331, -1.178], [-3.846, 6.662, -1.178], [-7.693, 6.662, -1.178], [-7.693, 0.0, -1.178], [-9.616, 3.331, -1.178], [-3.846, 0.0, 1.178], [-5.77, 3.331, 1.178], [-1.923, 9.993, 1.178], [-1.923, 3.331, 1.178], [-3.846, 6.662, 1.178], [-7.693, 6.662, 1.178], [-7.693, 0.0, 1.178], [-9.616, 3.331, 1.178], [-1.923, 1.11, 1.963], [-3.846, 4.442, 1.963], [-7.693, -2.221, 1.963], [-9.616, 1.11, 1.963], [-1.923, 7.773, 1.963], [-5.77, 7.773, 1.963], [-5.77, 1.11, 1.963], [-7.693, 4.442, 1.963], [-1.923, 1.11, 4.318], [-3.846, 4.442, 4.318], [-7.693, -2.221, 4.318], [-9.616, 1.11, 4.318], [-1.923, 7.773, 4.318], [-5.77, 7.773, 4.318], [-5.77, 1.11, 4.318], [-7.693, 4.442, 4.318], [-9.616, -1.11, 5.104], [-1.923, 5.552, 5.104], [-5.77, -1.11, 5.104], [-7.693, 2.221, 5.104], [-9.616, 5.552, 5.104], [-3.846, 8.883, 5.104], [-3.846, 2.221, 5.104], [-5.77, 5.552, 5.104], [-9.603, 5.569, 7.392], [-3.816, 2.245, 7.449], [-3.86, 8.843, 7.485], [-1.905, 5.583, 7.485], [-5.834, 5.578, 7.49], [-9.592, -1.103, 7.46], [-5.846, -1.153, 7.491], [-7.713, 2.158, 7.513], [-1.919, 9.98, 8.158], [-5.772, 3.322, 8.169], [-3.887, -0.005, 8.178], [-9.586, 3.387, 8.252], [-1.876, 3.36, 8.252], [-3.871, 6.619, 8.304], [-7.774, 6.646, 8.402], [-7.724, -0.046, 8.451], [-5.865, -0.831, 10.213], [-11.015, 6.498, 10.425], [-3.682, 0.513, 10.434], [-5.383, 3.475, 10.448], [-9.512, 4.116, 10.5], [-8.75, -0.852, 10.561], [-1.551, 3.524, 10.593], [-8.516, 6.378, 10.646], [-3.835, 6.478, 10.669], [-9.408, 1.853, 11.496], [-3.571, 2.58, 11.584], [-1.984, 7.79, 11.591], [-1.65, 0.353, 11.629], [-5.788, 5.376, 11.706], [-7.194, 0.347, 11.898], [-6.993, 7.661, 12.018], [-2.624, 5.17, 12.353], [-6.364, 2.524, 12.443], [-4.613, 0.079, 12.577], [-4.634, 7.779, 12.606], [-8.533, -2.885, 12.674], [-8.48, 4.542, 12.699], [-0.812, 2.852, 12.773], [-8.501, 6.608, 13.173], [-8.435, -0.892, 13.239], [-10.34, 1.517, 13.374], [-2.578, -0.317, 13.434], [-2.757, 7.082, 13.476], [-6.55, 4.384, 13.514], [-4.584, 2.064, 13.498], [-6.561, -1.388, 14.096], [-8.398, 1.078, 14.124], [-4.602, 3.997, 14.164], [-10.471, 3.371, 14.214], [-6.601, 6.316, 14.242], [-2.7, 9.058, 14.228], [-2.744, 1.531, 14.261], [-5.604, 1.305, 15.182], [-7.496, 3.653, 15.246], [-1.769, 4.166, 15.161], [-9.412, 5.995, 15.13], [-3.677, 6.535, 15.257], [-9.386, -1.566, 15.169], [-3.678, -1.076, 15.173], [-7.522, 1.722, 16.01], [-9.431, 4.097, 15.977], [-3.646, 4.597, 16.014], [-11.3, 6.498, 15.942], [-5.582, 7.008, 16.035], [-1.656, 2.256, 15.977], [-5.584, -0.639, 15.934], [-3.593, 2.677, 16.781], [-5.547, 5.052, 16.77], [-9.427, 2.162, 16.77], [-7.51, 7.434, 16.731], [-1.688, 7.912, 16.792], [-7.478, -0.203, 16.735], [-1.68, 0.307, 16.731], [-6.492, 2.422, 17.776], [-8.449, 4.769, 17.775], [-2.658, 5.288, 17.802], [-8.454, -2.817, 17.752], [-4.569, 7.702, 17.8], [-0.767, 2.898, 17.806], [-4.565, 0.077, 17.747], [-4.563, 2.013, 18.561], [-6.492, 4.344, 18.582], [-10.406, 1.486, 18.635], [-8.5, 6.697, 18.52], [-2.673, 7.216, 18.58], [-8.483, -0.904, 18.545], [-2.638, -0.33, 18.533], [-4.573, 3.924, 19.373], [-6.556, 6.318, 19.215], [-10.399, 3.427, 19.393], [-6.538, -1.338, 19.25], [-2.664, 9.158, 19.339], [-8.472, 1.024, 19.309], [-2.681, 1.558, 19.402]]}, "structure_relaxed_in_r2scan": {"lattice_angstrom": [[-1.923, 9.993, 0.0], [-9.616, -3.331, 0.0], [-2.797, -3.265, 35.647]], "species": ["Pd", "Pd", "Pd", "Pd", "Pd", "Pd", "Pd", "B", "B", "B", "B", "B", "B", "B", "Pd", "Pd", "Pd", "Pd", "Pd", "Pd", "Pd", "Pd", "Pd", "Pd", "Pd", "Pd", "Pd", "Pd", "Si", "Si", "Si", "Pd", "Si", "Si", "Si", "Si", "Si", "Si", "Si", "Si", "Si", "Si", "Si", "Pd", "Si", "Si", "Si", "Si", "Si", "Si", "Si", "Si", "Si", "Si", "Si", "Si", "Si", "Si", "Si", "Si", "Si", "Si", "Si", "Si", "Si", "Si", "Si", "Si", "Si", "Si", "Si", "Si", "Si", "Si", "Si", "Si", "Si", "Si", "Si", "Si", "Si", "Si", "Si", "Si", "Si", "Si", "Si", "Si", "Si", "Si", "Si", "Si", "Si", "Si", "Si", "Si", "Si", "Si", "Si", "Si", "Si", "Si", "Si", "Si", "Si", "Si", "Si", "Si", "Si", "Si", "Si", "Si", "Si", "Si", "Si", "Si", "Si", "Si", "Si", "Si", "Si", "Si", "Si", "Si", "Si", "Si", "Si", "Si", "Si", "Si", "Si", "Si", "Si", "Si", "Si", "Si", "Si", "Si", "Si", "Si", "Pd", "Si", "Si", "Si", "Si", "Pd", "Si", "Pd", "Si", "Pd", "Pd", "Pd", "Pd", "Pd", "Si", "Si", "Pd", "Pd", "Pd", "Pd", "Pd", "Pd", "Pd", "B", "B", "B", "B", "B", "B", "B", "Pd", "Pd", "Pd", "Pd", "Pd", "Pd", "Pd", "Pd", "Pd", "Pd", "Pd", "Pd", "Pd", "Pd", "B", "B", "B", "B", "B", "B", "B", "Pd", "Pd", "Pd", "Pd", "Pd", "Pd", "Pd", "Pd", "Pd", "Pd", "Pd", "Pd", "Pd", "Pd", "B", "B", "B", "B", "B", "B", "B", "Pd", "Pd", "Pd", "Pd", "Pd", "Pd", "Pd"], "cartesian_positions_angstrom": [[-4.815, 6.912, -15.384], [-0.83, 2.187, -15.342], [-2.765, 4.618, -15.299], [-4.71, -0.664, -15.286], [-6.681, 1.752, -15.221], [-10.415, 6.485, -15.247], [-8.587, 4.101, -15.143], [-2.762, 2.627, -14.652], [-0.861, 0.248, -14.66], [-4.713, 4.993, -14.57], [-6.627, -0.213, -14.487], [-6.662, 7.414, -14.439], [-8.535, 2.18, -14.346], [-10.429, 4.646, -14.227], [-2.912, 8.314, -13.986], [-8.569, 0.193, -13.746], [-4.563, 3.045, -13.73], [-6.593, 5.449, -13.725], [-2.703, 0.71, -13.753], [-10.404, 2.666, -13.572], [-6.603, -2.088, -13.561], [-1.802, 3.383, -12.884], [-5.586, 0.583, -12.812], [-3.852, 5.757, -12.769], [-9.467, -2.739, -12.712], [-5.758, 8.121, -12.589], [-9.107, 5.079, -12.406], [-7.775, 2.377, -11.948], [-1.89, -0.627, -11.743], [-9.481, -0.67, -11.642], [-4.108, 2.294, -11.462], [-2.03, 7.756, -11.495], [-6.162, 5.567, -11.402], [-1.893, 5.343, -11.379], [-5.978, -1.203, -11.277], [-9.591, 3.283, -10.678], [-7.646, 0.356, -10.645], [-3.932, 0.036, -10.661], [-6.03, 3.349, -10.609], [-4.133, 6.891, -10.667], [-10.46, 6.263, -10.593], [-8.087, 6.639, -10.458], [-2.145, 3.198, -10.47], [-0.868, 1.055, -10.115], [-9.602, 3.319, -8.307], [-7.678, 0.076, -8.279], [-3.858, -0.007, -8.272], [-3.874, 6.676, -8.315], [-5.826, 3.332, -8.256], [-11.365, 6.602, -8.245], [-7.709, 6.659, -8.151], [-1.94, 3.31, -8.155], [-1.883, 1.048, -7.502], [-1.914, 7.727, -7.488], [-3.893, 4.455, -7.483], [-9.608, 1.122, -7.465], [-5.759, 1.126, -7.449], [-5.767, 7.776, -7.461], [-7.723, 4.429, -7.43], [-7.655, -2.146, -7.429], [-7.693, -2.221, -5.104], [-9.616, 1.11, -5.104], [-5.77, 7.773, -5.104], [-5.77, 1.11, -5.104], [-7.693, 4.442, -5.104], [-1.923, 7.773, -5.104], [-1.923, 1.11, -5.104], [-3.846, 4.442, -5.104], [-5.77, -1.11, -4.318], [-7.693, 2.221, -4.318], [-3.846, 8.883, -4.318], [-3.846, 2.221, -4.318], [-5.77, 5.552, -4.318], [-9.616, 5.552, -4.318], [-9.616, -1.11, -4.318], [-1.923, 5.552, -4.318], [-5.77, -1.11, -1.963], [-7.693, 2.221, -1.963], [-3.846, 8.883, -1.963], [-3.846, 2.221, -1.963], [-5.77, 5.552, -1.963], [-9.616, 5.552, -1.963], [-9.616, -1.11, -1.963], [-1.923, 5.552, -1.963], [-3.846, 0.0, -1.178], [-5.77, 3.331, -1.178], [-1.923, 9.993, -1.178], [-1.923, 3.331, -1.178], [-3.846, 6.662, -1.178], [-7.693, 6.662, -1.178], [-7.693, 0.0, -1.178], [-9.616, 3.331, -1.178], [-3.846, 0.0, 1.178], [-5.77, 3.331, 1.178], [-1.923, 9.993, 1.178], [-1.923, 3.331, 1.178], [-3.846, 6.662, 1.178], [-7.693, 6.662, 1.178], [-7.693, 0.0, 1.178], [-9.616, 3.331, 1.178], [-1.923, 1.11, 1.963], [-3.846, 4.442, 1.963], [-7.693, -2.221, 1.963], [-9.616, 1.11, 1.963], [-1.923, 7.773, 1.963], [-5.77, 7.773, 1.963], [-5.77, 1.11, 1.963], [-7.693, 4.442, 1.963], [-1.923, 1.11, 4.318], [-3.846, 4.442, 4.318], [-7.693, -2.221, 4.318], [-9.616, 1.11, 4.318], [-1.923, 7.773, 4.318], [-5.77, 7.773, 4.318], [-5.77, 1.11, 4.318], [-7.693, 4.442, 4.318], [-9.616, -1.11, 5.104], [-1.923, 5.552, 5.104], [-5.77, -1.11, 5.104], [-7.693, 2.221, 5.104], [-9.616, 5.552, 5.104], [-3.846, 8.883, 5.104], [-3.846, 2.221, 5.104], [-5.77, 5.552, 5.104], [-9.591, 5.551, 7.387], [-3.818, 2.234, 7.446], [-3.845, 8.843, 7.485], [-1.9, 5.561, 7.489], [-5.812, 5.578, 7.49], [-9.58, -1.11, 7.458], [-5.821, -1.168, 7.485], [-7.7, 2.146, 7.516], [-1.906, 9.976, 8.146], [-5.766, 3.322, 8.158], [-3.869, -0.011, 8.181], [-9.581, 3.359, 8.249], [-1.874, 3.331, 8.25], [-3.853, 6.624, 8.304], [-7.759, 6.628, 8.366], [-7.695, -0.058, 8.417], [-5.945, -0.776, 10.207], [-10.957, 6.441, 10.388], [-3.694, 0.503, 10.451], [-5.341, 3.481, 10.431], [-9.55, 4.183, 10.471], [-8.828, -0.867, 10.505], [-1.598, 3.508, 10.591], [-8.482, 6.387, 10.622], [-3.81, 6.514, 10.67], [-9.364, 1.894, 11.48], [-3.573, 2.549, 11.612], [-1.975, 7.816, 11.622], [-1.61, 0.378, 11.602], [-5.738, 5.387, 11.696], [-7.3, 0.383, 11.829], [-7.003, 7.669, 12.005], [-2.591, 5.17, 12.343], [-6.36, 2.526, 12.404], [-4.664, 0.069, 12.58], [-4.655, 7.82, 12.574], [-8.506, -2.867, 12.65], [-8.497, 4.533, 12.689], [-0.805, 2.885, 12.774], [-8.474, 6.622, 13.172], [-8.44, -0.889, 13.289], [-10.316, 1.548, 13.355], [-2.578, -0.281, 13.387], [-2.789, 7.079, 13.454], [-6.556, 4.364, 13.489], [-4.602, 2.048, 13.531], [-6.584, -1.4, 14.149], [-8.386, 1.082, 14.125], [-4.601, 3.996, 14.166], [-10.488, 3.381, 14.226], [-6.61, 6.294, 14.229], [-2.719, 9.063, 14.235], [-2.753, 1.533, 14.279], [-5.62, 1.294, 15.195], [-7.502, 3.637, 15.226], [-1.785, 4.167, 15.138], [-9.437, 5.978, 15.097], [-3.702, 6.528, 15.226], [-9.412, -1.573, 15.148], [-3.716, -1.083, 15.139], [-7.524, 1.717, 16.033], [-9.421, 4.094, 15.987], [-3.644, 4.604, 16.014], [-11.302, 6.496, 15.95], [-5.591, 7.007, 16.026], [-1.664, 2.268, 15.992], [-5.596, -0.645, 15.966], [-3.586, 2.696, 16.813], [-5.533, 5.062, 16.798], [-9.4, 2.181, 16.824], [-7.5, 7.428, 16.748], [-1.668, 7.922, 16.809], [-7.487, -0.201, 16.77], [-1.676, 0.314, 16.744], [-6.48, 2.432, 17.783], [-8.426, 4.793, 17.754], [-2.634, 5.309, 17.779], [-8.436, -2.803, 17.734], [-4.55, 7.727, 17.76], [-0.76, 2.912, 17.798], [-4.548, 0.089, 17.746], [-4.569, 2.014, 18.58], [-6.491, 4.352, 18.584], [-10.413, 1.481, 18.658], [-8.496, 6.708, 18.547], [-2.676, 7.225, 18.581], [-8.502, -0.911, 18.575], [-2.631, -0.327, 18.545], [-4.579, 3.925, 19.401], [-6.551, 6.321, 19.235], [-10.419, 3.422, 19.421], [-6.558, -1.327, 19.281], [-2.673, 9.164, 19.355], [-8.485, 1.019, 19.35], [-2.701, 1.56, 19.44]]}}, {"contact_face": "(110)", "contact_strains_percent": [5.9, -3.4], "area_angstrom2": 89.7, "formula": "B32Pd75Si112", "electron_barrier_eV": 0.66, "hole_barrier_eV": 0.45, "interface_energy_J_per_m2": 0.16, "depth_of_the_deepest_atom_whose_bonding_differs_from_the_bulks_angstrom": 3.9, "k_mesh": [4, 2, 1], "largest_force_eV_per_angstrom": 0.082, "relaxation_settled": true, "thickest_mixed_layer_angstrom": 0.5, "contact_atoms": 107, "contact_atoms_over_3.6_angstrom_from_the_semiconductors": 61, "structure_from_the_learned_potential": {"lattice_angstrom": [[0.0, 6.662, 0.0], [-13.463, -3.331, 0.0], [-6.037, -2.314, 40.278]], "species": ["Pd", "Pd", "Pd", "Pd", "B", "B", "B", "B", "B", "B", "Pd", "Pd", "B", "Pd", "Pd", "B", "Pd", "Pd", "Pd", "Pd", "Pd", "Pd", "Pd", "Pd", "Si", "Si", "Si", "Si", "Si", "Si", "Pd", "Pd", "Si", "Si", "Si", "Si", "Si", "Si", "Si", "Si", "Si", "Si", "Si", "Si", "Si", "Si", "Si", "Si", "Si", "Si", "Si", "Si", "Si", "Si", "Si", "Si", "Si", "Si", "Si", "Si", "Si", "Si", "Si", "Si", "Si", "Si", "Si", "Si", "Si", "Si", "Si", "Si", "Si", "Si", "Si", "Si", "Si", "Si", "Si", "Si", "Si", "Si", "Si", "Si", "Si", "Si", "Si", "Si", "Si", "Si", "Si", "Si", "Si", "Si", "Si", "Si", "Si", "Si", "Si", "Si", "Si", "Si", "Si", "Si", "Si", "Si", "Si", "Si", "Si", "Si", "Si", "Si", "Si", "Si", "Si", "Si", "Si", "Si", "Si", "Si", "Si", "Si", "Si", "Si", "Si", "Si", "Si", "Si", "Si", "Si", "Si", "Pd", "Si", "Si", "Si", "Si", "Si", "Si", "Si", "Pd", "Pd", "Pd", "Pd", "Pd", "Pd", "Pd", "Pd", "Pd", "Pd", "B", "B", "Pd", "Pd", "B", "B", "B", "B", "B", "Pd", "B", "Pd", "Pd", "Pd", "Pd", "Pd", "Pd", "Pd", "Pd", "Pd", "Pd", "Pd", "Pd", "Pd", "Pd", "Pd", "B", "B", "B", "B", "B", "B", "B", "B", "Pd", "Pd", "Pd", "Pd", "Pd", "Pd", "Pd", "Pd", "Pd", "Pd", "Pd", "Pd", "Pd", "Pd", "Pd", "Pd", "B", "B", "B", "B", "B", "B", "B", "B", "Pd", "Pd", "Pd", "Pd", "Pd", "Pd", "Pd", "Pd", "Pd", "Pd", "Pd", "Pd"], "cartesian_positions_angstrom": [[-11.858, -1.104, -16.991], [-5.088, -1.099, -16.858], [-11.789, 2.359, -16.996], [-5.11, 2.37, -16.67], [-7.151, -1.019, -16.78], [-0.374, 5.629, -16.865], [-10.607, 0.652, -16.809], [-3.863, 0.666, -16.7], [-3.656, 3.969, -16.607], [-10.394, 3.974, -16.656], [-2.393, 5.736, -16.507], [-9.213, -0.915, -16.521], [-0.344, 2.329, -16.259], [-2.428, 2.263, -16.306], [-9.211, 2.252, -16.255], [-7.127, 2.349, -16.034], [-0.131, 0.35, -15.116], [-7.066, 0.363, -15.009], [-0.447, 4.241, -15.036], [-7.521, 4.306, -14.921], [-11.115, 0.408, -14.752], [-4.138, 0.384, -14.614], [-10.766, -2.41, -14.585], [-3.552, 4.272, -14.503], [-9.099, -0.609, -13.82], [-12.887, -1.021, -13.874], [-1.976, 6.087, -13.811], [-11.951, 2.34, -13.78], [-5.645, 5.276, -13.747], [-6.767, 2.419, -13.699], [-1.897, 1.914, -13.585], [-9.112, 1.875, -13.491], [-4.423, 2.401, -13.44], [-9.546, -1.072, -11.5], [-13.434, -1.124, -11.514], [-1.919, 5.604, -11.462], [-11.599, 2.239, -11.448], [-7.69, 2.174, -11.406], [-5.751, -1.161, -11.38], [-3.853, 2.206, -11.212], [-9.628, 3.347, -10.723], [-11.509, 0.007, -10.678], [-1.877, 3.364, -10.681], [-0.018, 0.028, -10.602], [-7.653, -0.029, -10.58], [-3.842, -0.047, -10.563], [-5.808, 3.323, -10.505], [-9.622, 3.338, -8.314], [-11.526, 0.003, -8.297], [-1.89, 3.345, -8.287], [-13.458, 3.347, -8.248], [-7.682, -0.005, -8.231], [-3.837, -0.017, -8.219], [-5.785, 3.333, -8.176], [-9.613, 1.122, -7.48], [-11.528, -2.211, -7.474], [-13.441, 1.119, -7.471], [-1.916, 1.125, -7.464], [-3.825, 4.427, -7.454], [-7.718, 4.44, -7.449], [-5.762, 1.1, -7.443], [-7.693, 4.442, -5.104], [-3.846, 4.442, -5.104], [-5.77, 1.11, -5.104], [0.0, 4.442, -5.104], [-1.923, 1.11, -5.104], [-9.616, 1.11, -5.104], [-11.539, -2.221, -5.104], [-5.77, -1.11, -4.318], [-1.923, 5.552, -4.318], [-3.846, 2.221, -4.318], [-11.539, 2.221, -4.318], [0.0, 2.221, -4.318], [-7.693, 2.221, -4.318], [-9.616, -1.11, -4.318], [-5.77, -1.11, -1.963], [-1.923, 5.552, -1.963], [-3.846, 2.221, -1.963], [-11.539, 2.221, -1.963], [0.0, 2.221, -1.963], [-7.693, 2.221, -1.963], [-9.616, -1.11, -1.963], [-3.846, 0.0, -1.178], [0.0, 6.662, -1.178], [-1.923, 3.331, -1.178], [-9.616, 3.331, -1.178], [-11.539, 0.0, -1.178], [-5.77, 3.331, -1.178], [-7.693, 0.0, -1.178], [-3.846, 0.0, 1.178], [0.0, 6.662, 1.178], [-1.923, 3.331, 1.178], [-9.616, 3.331, 1.178], [-11.539, 0.0, 1.178], [-5.77, 3.331, 1.178], [-7.693, 0.0, 1.178], [-1.923, 1.11, 1.963], [-11.539, -2.221, 1.963], [0.0, 4.442, 1.963], [-7.693, 4.442, 1.963], [-9.616, 1.11, 1.963], [-3.846, 4.442, 1.963], [-5.77, 1.11, 1.963], [-1.923, 1.11, 4.318], [-11.539, -2.221, 4.318], [0.0, 4.442, 4.318], [-7.693, 4.442, 4.318], [-9.616, 1.11, 4.318], [-3.846, 4.442, 4.318], [-5.77, 1.11, 4.318], [0.0, 2.221, 5.104], [-9.616, -1.11, 5.104], [-11.539, 2.221, 5.104], [-5.77, -1.11, 5.104], [-7.693, 2.221, 5.104], [-1.923, 5.552, 5.104], [-3.846, 2.221, 5.104], [-3.831, 2.172, 7.427], [-1.946, 5.534, 7.436], [-5.789, -1.097, 7.437], [-9.594, -1.124, 7.478], [-7.754, 2.217, 7.492], [-11.579, 2.23, 7.488], [-13.43, -1.127, 7.524], [-5.773, 3.314, 8.093], [-1.935, 3.327, 8.229], [-3.857, -0.047, 8.235], [-11.481, 0.016, 8.29], [-7.691, 0.005, 8.307], [-9.682, 3.34, 8.341], [-0.077, 6.642, 8.31], [-0.514, 2.843, 10.231], [-5.185, 3.33, 10.313], [-2.836, 3.48, 10.518], [-3.906, -0.289, 10.586], [-11.053, 0.036, 10.624], [-10.16, 3.317, 10.715], [-0.501, 0.344, 10.654], [-7.593, 0.199, 10.692], [-5.892, -1.428, 11.412], [-12.28, 1.919, 11.435], [-5.531, 1.336, 11.441], [-11.97, -1.912, 11.546], [-2.08, 5.338, 11.781], [-9.367, 1.373, 11.894], [-9.209, -1.388, 11.89], [-2.505, 1.405, 11.851], [-7.175, 3.243, 12.959], [-0.373, 3.27, 13.036], [-9.263, 3.338, 12.968], [-2.468, 3.377, 12.888], [-0.377, 0.104, 13.374], [-7.204, 0.042, 13.356], [-12.663, 1.666, 13.497], [-5.935, 4.942, 13.488], [-5.771, 1.656, 13.512], [-12.442, -1.654, 13.611], [-2.45, 0.013, 13.618], [-4.501, 3.347, 13.525], [-9.213, -0.004, 13.751], [-11.258, 0.058, 13.796], [-4.508, -0.077, 13.738], [-11.186, 3.26, 13.808], [-2.289, 4.862, 14.596], [-9.001, -1.816, 14.704], [-2.334, 1.813, 14.648], [-8.993, 1.799, 14.735], [-13.037, 1.648, 15.574], [-6.281, 4.971, 15.528], [-13.027, -1.616, 15.602], [-6.26, 1.698, 15.528], [-10.714, 0.009, 16.526], [-3.998, 3.353, 16.424], [-10.73, 3.338, 16.562], [-3.971, 0.006, 16.434], [-12.751, 0.021, 17.003], [-6.021, 3.337, 16.908], [-12.767, 3.342, 16.913], [-6.007, 0.01, 16.871], [-9.387, 1.679, 16.81], [-2.652, 5.002, 16.712], [-9.386, -1.665, 16.795], [-2.657, 1.688, 16.731], [-1.377, 3.35, 17.175], [-8.083, 3.338, 17.204], [-1.364, 0.01, 17.11], [-8.078, 0.006, 17.1], [-12.543, 1.703, 18.29], [-5.793, 5.007, 18.217], [-12.54, -1.675, 18.297], [-5.801, 1.671, 18.222], [-9.805, 1.674, 18.892], [-3.053, 5.034, 18.819], [-9.8, -1.654, 18.877], [-3.063, 1.655, 18.812], [-7.523, 0.014, 19.911], [-0.759, 3.352, 19.938], [-7.53, 3.331, 20.007], [-0.772, 0.007, 19.997], [-9.586, 0.013, 20.209], [-2.845, 3.354, 20.104], [-9.604, 3.339, 20.233], [-2.833, 0.007, 20.191], [-6.209, 1.667, 20.299], [-12.945, 1.671, 20.4], [-6.222, 5.009, 20.283], [-12.946, -1.646, 20.383], [-11.608, 0.02, 20.695], [-4.885, 3.341, 20.552], [-11.633, 3.336, 20.704], [-4.873, 0.004, 20.538], [-9.347, 1.651, 21.603], [-2.574, 4.979, 21.537], [-9.358, -1.634, 21.571], [-2.569, 1.711, 21.497], [-6.591, 1.551, 22.39], [0.128, 4.862, 22.513], [-6.613, -1.565, 22.348], [0.189, 1.8, 22.47]]}, "structure_relaxed_in_r2scan": {"lattice_angstrom": [[0.0, 6.662, 0.0], [-13.463, -3.331, 0.0], [-6.064, -2.307, 40.255]], "species": ["Pd", "Pd", "Pd", "Pd", "B", "B", "B", "B", "B", "B", "Pd", "Pd", "B", "Pd", "Pd", "B", "Pd", "Pd", "Pd", "Pd", "Pd", "Pd", "Pd", "Pd", "Si", "Si", "Si", "Si", "Si", "Si", "Pd", "Pd", "Si", "Si", "Si", "Si", "Si", "Si", "Si", "Si", "Si", "Si", "Si", "Si", "Si", "Si", "Si", "Si", "Si", "Si", "Si", "Si", "Si", "Si", "Si", "Si", "Si", "Si", "Si", "Si", "Si", "Si", "Si", "Si", "Si", "Si", "Si", "Si", "Si", "Si", "Si", "Si", "Si", "Si", "Si", "Si", "Si", "Si", "Si", "Si", "Si", "Si", "Si", "Si", "Si", "Si", "Si", "Si", "Si", "Si", "Si", "Si", "Si", "Si", "Si", "Si", "Si", "Si", "Si", "Si", "Si", "Si", "Si", "Si", "Si", "Si", "Si", "Si", "Si", "Si", "Si", "Si", "Si", "Si", "Si", "Si", "Si", "Si", "Si", "Si", "Si", "Si", "Si", "Si", "Si", "Si", "Si", "Si", "Si", "Si", "Si", "Pd", "Si", "Si", "Si", "Si", "Si", "Si", "Si", "Pd", "Pd", "Pd", "Pd", "Pd", "Pd", "Pd", "Pd", "Pd", "Pd", "B", "B", "Pd", "Pd", "B", "B", "B", "B", "B", "Pd", "B", "Pd", "Pd", "Pd", "Pd", "Pd", "Pd", "Pd", "Pd", "Pd", "Pd", "Pd", "Pd", "Pd", "Pd", "Pd", "B", "B", "B", "B", "B", "B", "B", "B", "Pd", "Pd", "Pd", "Pd", "Pd", "Pd", "Pd", "Pd", "Pd", "Pd", "Pd", "Pd", "Pd", "Pd", "Pd", "Pd", "B", "B", "B", "B", "B", "B", "B", "B", "Pd", "Pd", "Pd", "Pd", "Pd", "Pd", "Pd", "Pd", "Pd", "Pd", "Pd", "Pd"], "cartesian_positions_angstrom": [[-11.88, -1.073, -16.982], [-5.131, -1.128, -16.756], [-11.81, 2.36, -16.965], [-5.117, 2.346, -16.746], [-7.187, -1.012, -16.8], [-0.393, 5.633, -16.849], [-10.606, 0.662, -16.751], [-3.878, 0.641, -16.671], [-3.672, 3.946, -16.551], [-10.44, 3.987, -16.597], [-2.411, 5.721, -16.517], [-9.232, -0.922, -16.475], [-0.364, 2.336, -16.26], [-2.439, 2.248, -16.235], [-9.213, 2.276, -16.232], [-7.128, 2.343, -16.115], [-0.161, 0.355, -15.106], [-7.056, 0.393, -15.028], [-0.474, 4.234, -15.039], [-7.491, 4.287, -14.952], [-11.14, 0.411, -14.71], [-4.137, 0.386, -14.58], [-10.788, -2.396, -14.531], [-3.52, 4.289, -14.468], [-9.089, -0.597, -13.83], [-12.931, -1.014, -13.862], [-1.96, 6.093, -13.764], [-11.998, 2.35, -13.775], [-5.656, 5.253, -13.764], [-6.772, 2.435, -13.674], [-1.932, 1.875, -13.517], [-9.083, 1.854, -13.49], [-4.424, 2.416, -13.427], [-9.535, -1.066, -11.506], [-13.426, -1.118, -11.499], [-1.912, 5.6, -11.436], [-11.604, 2.247, -11.44], [-7.68, 2.19, -11.395], [-5.743, -1.146, -11.397], [-3.837, 2.207, -11.192], [-9.624, 3.355, -10.727], [-11.501, 0.008, -10.684], [-1.865, 3.364, -10.662], [-0.012, 0.036, -10.584], [-7.645, -0.018, -10.585], [-3.838, -0.046, -10.561], [-5.798, 3.333, -10.51], [-9.626, 3.336, -8.316], [-11.517, 0.006, -8.298], [-1.884, 3.341, -8.274], [-13.455, 3.35, -8.234], [-7.677, -0.006, -8.234], [-3.837, -0.018, -8.218], [-5.778, 3.336, -8.174], [-9.607, 1.12, -7.483], [-11.524, -2.208, -7.474], [-13.435, 1.116, -7.471], [-1.916, 1.12, -7.464], [-3.82, 4.426, -7.454], [-7.719, 4.438, -7.456], [-5.76, 1.099, -7.447], [-7.693, 4.442, -5.104], [-3.846, 4.442, -5.104], [-5.77, 1.11, -5.104], [0.0, 4.442, -5.104], [-1.923, 1.11, -5.104], [-9.616, 1.11, -5.104], [-11.539, -2.221, -5.104], [-5.77, -1.11, -4.318], [-1.923, 5.552, -4.318], [-3.846, 2.221, -4.318], [-11.539, 2.221, -4.318], [0.0, 2.221, -4.318], [-7.693, 2.221, -4.318], [-9.616, -1.11, -4.318], [-5.77, -1.11, -1.963], [-1.923, 5.552, -1.963], [-3.846, 2.221, -1.963], [-11.539, 2.221, -1.963], [0.0, 2.221, -1.963], [-7.693, 2.221, -1.963], [-9.616, -1.11, -1.963], [-3.846, 0.0, -1.178], [0.0, 6.662, -1.178], [-1.923, 3.331, -1.178], [-9.616, 3.331, -1.178], [-11.539, 0.0, -1.178], [-5.77, 3.331, -1.178], [-7.693, 0.0, -1.178], [-3.846, 0.0, 1.178], [0.0, 6.662, 1.178], [-1.923, 3.331, 1.178], [-9.616, 3.331, 1.178], [-11.539, 0.0, 1.178], [-5.77, 3.331, 1.178], [-7.693, 0.0, 1.178], [-1.923, 1.11, 1.963], [-11.539, -2.221, 1.963], [0.0, 4.442, 1.963], [-7.693, 4.442, 1.963], [-9.616, 1.11, 1.963], [-3.846, 4.442, 1.963], [-5.77, 1.11, 1.963], [-1.923, 1.11, 4.318], [-11.539, -2.221, 4.318], [0.0, 4.442, 4.318], [-7.693, 4.442, 4.318], [-9.616, 1.11, 4.318], [-3.846, 4.442, 4.318], [-5.77, 1.11, 4.318], [0.0, 2.221, 5.104], [-9.616, -1.11, 5.104], [-11.539, 2.221, 5.104], [-5.77, -1.11, 5.104], [-7.693, 2.221, 5.104], [-1.923, 5.552, 5.104], [-3.846, 2.221, 5.104], [-3.841, 2.161, 7.427], [-1.952, 5.528, 7.437], [-5.788, -1.111, 7.441], [-9.599, -1.14, 7.479], [-7.765, 2.197, 7.487], [-11.58, 2.218, 7.5], [-13.442, -1.138, 7.531], [-5.789, 3.294, 8.083], [-1.954, 3.32, 8.214], [-3.863, -0.058, 8.248], [-11.478, -0.0, 8.302], [-7.692, -0.017, 8.298], [-9.679, 3.322, 8.346], [-0.078, 6.622, 8.324], [-0.548, 2.778, 10.196], [-5.166, 3.352, 10.298], [-2.821, 3.476, 10.5], [-3.893, -0.298, 10.6], [-11.002, 0.041, 10.637], [-10.119, 3.312, 10.706], [-0.521, 0.319, 10.671], [-7.616, 0.203, 10.666], [-5.926, -1.407, 11.398], [-12.254, 1.924, 11.399], [-5.54, 1.346, 11.412], [-11.943, -1.919, 11.501], [-2.141, 5.31, 11.831], [-9.334, 1.386, 11.893], [-9.184, -1.392, 11.899], [-2.506, 1.424, 11.874], [-7.15, 3.248, 12.906], [-0.354, 3.291, 12.976], [-9.232, 3.34, 12.976], [-2.442, 3.364, 12.982], [-0.352, 0.082, 13.336], [-7.179, 0.039, 13.369], [-12.594, 1.677, 13.458], [-5.91, 4.945, 13.46], [-5.755, 1.66, 13.49], [-12.448, -1.65, 13.56], [-2.407, 0.024, 13.648], [-4.485, 3.35, 13.564], [-9.19, 0.004, 13.737], [-11.232, 0.049, 13.776], [-4.462, -0.075, 13.665], [-11.153, 3.297, 13.818], [-2.263, 4.874, 14.636], [-8.98, -1.794, 14.719], [-2.291, 1.81, 14.664], [-8.966, 1.797, 14.735], [-12.96, 1.64, 15.538], [-6.226, 4.954, 15.501], [-12.971, -1.601, 15.561], [-6.223, 1.712, 15.506], [-10.708, 0.012, 16.542], [-3.981, 3.347, 16.47], [-10.712, 3.331, 16.587], [-3.974, 0.015, 16.442], [-12.741, 0.023, 16.974], [-6.01, 3.331, 16.9], [-12.757, 3.345, 16.869], [-6.001, 0.007, 16.832], [-9.363, 1.685, 16.817], [-2.658, 4.996, 16.73], [-9.378, -1.678, 16.801], [-2.654, 1.697, 16.753], [-1.354, 3.352, 17.15], [-8.059, 3.338, 17.206], [-1.344, 0.012, 17.017], [-8.058, -0.002, 17.025], [-12.577, 1.717, 18.272], [-5.79, 5.009, 18.212], [-12.557, -1.68, 18.272], [-5.807, 1.662, 18.214], [-9.789, 1.678, 18.888], [-3.007, 5.05, 18.824], [-9.774, -1.665, 18.874], [-3.038, 1.652, 18.823], [-7.544, 0.027, 19.889], [-0.788, 3.358, 19.946], [-7.554, 3.32, 20.05], [-0.794, 0.01, 20.06], [-9.59, 0.012, 20.21], [-2.862, 3.358, 20.123], [-9.613, 3.334, 20.267], [-2.844, 0.013, 20.229], [-6.212, 1.66, 20.285], [-12.941, 1.668, 20.37], [-6.263, 5.018, 20.26], [-12.958, -1.635, 20.345], [-11.629, 0.016, 20.611], [-4.901, 3.353, 20.529], [-11.636, 3.351, 20.685], [-4.892, -0.002, 20.508], [-9.423, 1.636, 21.626], [-2.661, 4.976, 21.561], [-9.406, -1.617, 21.583], [-2.641, 1.729, 21.524], [-6.634, 1.565, 22.362], [0.086, 4.882, 22.461], [-6.649, -1.559, 22.33], [0.132, 1.797, 22.427]]}}], "notes_on_the_results": {"notes": ["in 2 of its 4 cells the two crystals have mixed, so the interface isn't abrupt: the barrier there is that of the mixed layer found, and not of the contact's own crystal and face, and the interface energy includes the heat of that reaction, as far as this thin cell and short search let it go", "the search could add or remove atoms at the chemical potentials given, as if from a reservoir, and the interface energy includes what that gained; had the two crystals been their only source, with pure elements left over, the same cells would give 0.40 J/m², or less if those elements reacted in turn"]}, "run_times": ["structure search with the learned potential PET-MAD, 8 runs (153 to 229 atoms): 604 to 1,250 s each on 16 vCPUs (AMD EPYC, Intel Xeon).", "r²SCAN relaxation in our DFT code, 4 runs (153 to 219 atoms): 115 to 400 s each on 16 vCPUs (AMD EPYC, Intel Xeon).", "r²SCAN single point in our DFT code (153 atoms): 924 s on 16 vCPUs (Intel Xeon).", "r²SCAN single point in our DFT code, 2 runs (159 to 219 atoms): 215 to 281 s each on 16 vCPUs (AMD EPYC).", "r²SCAN single point in our DFT code (219 atoms): 204 s on 60 vCPUs (AMD EPYC)."]}